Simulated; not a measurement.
{"material": "amorphous Ti₅₂Cu₃₀Ir₁₃Co₅", "nominal_atomic_percent": {"Co": 5.0, "Cu": 30.0, "Ir": 13.0, "Ti": 52.0}, "how_its_cells_were_made": "The learned potential PET-OMat-S 1.0 cooled 6 melts of about 100 atoms (starting temperature 1700 to 1900 K) at 13 to 15 K/ps, with its pressure corrected to DFT's, to 45% of their starting temperature, and then to 300 K in a few ps. VASP, in r²SCAN at one k-point, with collinear spin from a ferromagnetic start, then relaxed each glass's atoms and volume at 0 K. So fast a quench leaves more disorder than a real glass has, and the composition may really crystallise or unmix.", "cell": "Number 5 of 6. One cell's values scatter about the glass's.", "atoms_in_the_cell": {"Co": 5, "Cu": 30, "Ir": 13, "Ti": 52}, "structure": {"method": "A learned potential's quench, relaxed in r²SCAN by VASP.", "cubic_cell_side_angstrom": 11.384, "positions_angstrom": {"Co": [[8.13, 1.79, 8.71], [9.89, 8.02, 10.1], [7.1, 10.62, 5.34], [4.66, 0.1, 8.31], [7.68, 7.29, 2.09]], "Cu": [[4.94, 9.68, 6.42], [5.53, 3.55, 9.9], [5.98, 8.16, 10.19], [9.96, 1.2, 10.19], [4.12, 0.73, 3.16], [6.95, 5.49, 9.14], [9.41, 5.66, 8.94], [10.25, 10.16, 11.25], [5.77, 2.57, 3.65], [2.38, 4.85, 6.33], [5.84, 7.29, 3.84], [3.69, 2.58, 7.11], [0.48, 5.06, 1.79], [9.17, 9.76, 7.09], [4.46, 4.84, 4.58], [0.9, 9.81, 1.04], [8.68, 10.55, 9.48], [6.12, 4.85, 0.45], [11.11, 6.39, 3.63], [3.03, 4.1, 8.95], [10.34, 3.27, 8.95], [6.54, 5.67, 5.62], [8.5, 6.35, 6.83], [3.42, 8.11, 11.1], [5.91, 3.25, 5.86], [0.57, 5.15, 8.61], [1.32, 7.39, 5.55], [7.72, 1.47, 6.15], [3.97, 3.46, 2.49], [3.6, 3.63, 0.06]], "Ir": [[6.01, 10.94, 1.59], [0.74, 3.54, 4.37], [10.05, 8.06, 5.34], [10.34, 3.14, 0.63], [0.76, 0.94, 5.6], [9.99, 2.72, 5.86], [1.77, 8.92, 7.68], [10.12, 10.73, 2.39], [5.73, 7.31, 7.71], [7.83, 3.09, 1.96], [2.07, 5.74, 10.85], [1.0, 1.16, 9.18], [3.26, 7.8, 3.33]], "Ti": [[6.44, 5.08, 2.86], [10.79, 5.65, 10.96], [10.13, 7.93, 1.34], [0.85, 8.01, 10.25], [3.63, 1.62, 9.67], [11.18, 10.2, 8.93], [0.22, 9.92, 6.04], [5.52, 7.98, 1.36], [5.16, 0.69, 5.68], [7.72, 9.49, 0.26], [2.58, 6.61, 8.19], [4.07, 9.02, 8.66], [3.21, 9.88, 1.98], [4.06, 7.35, 5.77], [9.99, 0.88, 7.55], [1.5, 7.31, 1.57], [4.78, 10.44, 10.92], [1.11, 3.25, 10.6], [2.21, 10.53, 10.25], [1.23, 0.39, 3.26], [0.35, 8.96, 3.5], [2.45, 0.09, 7.34], [3.02, 1.0, 0.8], [6.72, 0.77, 10.28], [2.77, 9.98, 4.9], [8.24, 3.85, 7.43], [10.8, 5.18, 6.1], [5.66, 2.13, 0.98], [2.15, 5.5, 3.88], [2.97, 2.49, 4.73], [9.62, 11.25, 4.85], [8.08, 8.03, 8.8], [10.91, 7.5, 7.74], [8.63, 0.8, 0.94], [8.17, 9.27, 3.16], [8.1, 3.66, 4.53], [7.41, 0.73, 3.43], [10.32, 2.19, 3.04], [4.56, 5.99, 10.1], [6.83, 10.71, 7.81], [8.14, 3.42, 10.62], [5.98, 2.12, 8.03], [8.57, 6.48, 4.18], [3.77, 5.77, 1.55], [7.99, 6.56, 11.32], [5.38, 9.83, 3.85], [1.01, 2.88, 7.27], [1.58, 2.95, 2.04], [4.85, 4.94, 7.38], [9.32, 5.11, 2.02], [0.24, 0.87, 0.69], [7.19, 8.35, 5.83]]}}, "density": {"method": "The volume that VASP's r²SCAN gave after the learned potential's quench.", "known_error": "Against 31 measured amorphous metals it was 3% high on average, and its root-mean-square error in a change was 9%.", "g_per_cm3": 8.09}}